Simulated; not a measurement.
{"molecule": "Mn(NH2)(CO)3", "what": "How amidotricarbonylmanganese ionises, takes up an electron and breaks into ions, in the gas", "formula": "C3H2MnNO3", "ligands": {"NH2": "amido", "CO": "carbonyl"}, "about": "Each species is calculated as one molecule in vacuum, in its lowest form found. Molecules are chosen to fill series, and some have never been made.", "series": ["The ions of Mn(CO)3X, in the gas", "Ions by the loss of X from Mn(CO)3X, in the gas", "Ions by the loss of CO from Mn(CO)3X, in the gas"], "method": {"program": "PySCF 2.15.1, with density fitting. Our own code converges most of its orbitals, by direct minimisation, moves the atoms, and does some of its sums in a faster order.", "structures": "Relaxed in ωB97X-D3(BJ) and def2-TZVP (def2-SVP on C and H past 12 atoms), with core potentials beyond Kr, and with diffuse s and p functions for an anion. Differences of its forces gave the harmonic vibrations. Hirshfeld's charges and spins rest on spherical, spin-restricted Hartree–Fock atoms in their ground configurations, with fractional fillings.", "search": "A neutral's shapes, conformers and spins were searched with the learned potential OrbMol-v2, and then with DFT. Each ion was relaxed in its likely spins, first in def2-SVP, from the neutral's structure, from forms that the potential proposed and, with up to 8 atoms, from stretched and bent ones. It's the lowest form that any start reached, even if its bonds changed. Other isomers weren't searched for, and may lie lower.", "energies": "Differences of single points on those structures, with all electrons and scalar relativity (X2C), in x2c-TZVPPall with diffuse s, p and d functions (on H, x2c-TZVPall with a diffuse s). Each electronic state is the lowest found in ωB97X-D3(BJ), and the other methods start from it. Open shells are unrestricted, and so is a singlet where that was found to lower it. The main method is ωB97M-V, whose VV10 term is added after convergence, and B2GP-PLYP is a double hybrid. Each species has the spin that is lowest in ωB97M-V, unless all three other functionals put another lower. PBE0, and r²SCAN more so, tend to spread a hole or an extra electron too widely, which makes such ions too stable. An anion counts only if it holds its electron, in ωB97M-V and at its own structure, since the energy of one that doesn't depends on the basis.", "CCSD(T)": "On BHandHLYP's determinant of the same state, in x2c-QZVPPall with diffuse s to f functions (on H, x2c-TZVPPall with diffuse s and p). The empty orbitals are cut to the natural ones with fillings over about 10⁻⁴, and MP2 adds the rest. The valence is correlated, with the outer core of groups 1 to 12 and the filled d shell of groups 13 and 14. It isn't extrapolated to a complete basis.", "shared_terms": "Every method's value includes the same spin–orbit shift, from two-component X2C with Boettger's screening, in a split-valence basis, with 30% exact and 70% non-collinear Slater exchange, whose spin part is scaled where a transition metal's spin would otherwise change. In tests that scaling itself lowered a state by up to 0.14 eV (2% of an ionisation energy), and which states had it isn't recorded. The shift can also miss much of a degenerate level's lowering, which matters most in small radicals of heavy metals. Adiabatic values and thresholds are for 0 K, with the same unscaled zero-point energies. Vertical ones have none. An affinity is positive where the anion lies below the neutral.", "neutrals_whose_search_was_refined_in_PBE0-D3(BJ)_in_dft": ["Mn(NH2)(CO)3", "Mn(CO)3", "NH2", "CO"]}, "checks_against_measurements": ["On 24 measured vertical ionisation energies of transition metals' compounds (d⁰ and d¹⁰ halides and oxides, metallocenes and two carbonyls), ωB97M-V is off by a mean of 0.22 eV (2.3%), which passes the limit of 5% that was set beforehand, as do its trends. It had no case like this one, so this counts as unchecked.", "On 23 measured adiabatic ionisation energies of transition metals' compounds (small oxides, carbonyls, Cp compounds and three monofluorides), ωB97M-V is off by a mean of 0.22 eV (2.9%), which passes the limit of 5% that was set beforehand, as do its trends. It had no case like this one, so this counts as unchecked.", "On 36 measured adiabatic electron affinities of transition metals' compounds (mostly oxides and carbonyls, with only two halides), ωB97M-V is off by a mean of 0.20 eV (9.8%), which passes the limit of 12% that was set beforehand, as do its trends. It had no case like this one, so this counts as unchecked.", "On 14 measured vertical detachment energies (two thirds of them of metal halides' closed-shell anions), ωB97M-V is off by a mean of 0.13 eV (2.7%), but that is too few to judge. It gave no value for 1 more. Its mean signed error is -2.0%, and its largest is 0.22 eV. Its differences between related molecules are 17% off, and 5 of the 5 that are clearly not zero have the right sign. The other methods' mean errors are PBE0-D3(BJ) 11.1% on 14, r²SCAN-D4 15.0% on 14, B2GP-PLYP-D3(BJ) 5.4% on 14, CCSD(T) 1.2% on 14.", "On 16 measured thresholds of dissociative ionisation (of halomethanes, three hydrides and three carbonyls), ωB97M-V is off by a mean of 0.25 eV (2.1%), which passes the limit of 3% that was set beforehand, as do its trends. It had no case like this one, so this counts as unchecked.", "Vertical affinities and the other thresholds have no check of their own."], "check_of_the_search": "120 of these molecules, of up to 25 atoms, were drawn at random and calculated again from other starts, with twice the search. Of 63 main-group ones, 59 kept their ionisation energies and adiabatic affinity within 0.05 eV (about 0.5% of an ionisation energy), and in 1 a value changed by over 0.2 eV or only one search found the ion. Of 57 with a transition metal, 54 kept their ionisation energies and adiabatic affinity within 0.05 eV (about 0.5% of an ionisation energy), and in none a value changed by over 0.2 eV or only one search found the ion.", "check_in_a_second_code": "Psi4 1.11 repeated ωB97M-V's single points for 56 small molecules drawn at random, from its own first guess and with no search for the electronic state. Of 99 adiabatic ionisation energies and affinities, 88 agree within 0.02 eV (about 0.2% of an ionisation energy, or 1% of an affinity), and 9 differ by over 0.1 eV. In 8 of those Psi4's total energies are the higher, as they would be if it stopped in a higher state. The median difference is 0.3 meV. ", "doubts": ["Some of these results are doubtful; see the notes after them."], "ionisation": {"vertical_ionisation_energy": {"eV": {"ωB97M-V": 8.23, "PBE0-D3(BJ)": 8.33, "r²SCAN-D4": 8.47, "B2GP-PLYP-D3(BJ)": 9.0, "CCSD(T)": 8.46}, "agreement": "They agree on its sign, and span 0.77 eV (9% of ωB97M-V's).", "of_which_eV": {"spin–orbit": 0.0}}, "adiabatic_ionisation_energy": {"eV": {"ωB97M-V": 6.66, "PBE0-D3(BJ)": 7.13, "r²SCAN-D4": 8.31, "B2GP-PLYP-D3(BJ)": 7.87, "CCSD(T)": 7.3}, "agreement": "They agree on its sign, and span 1.65 eV (25% of ωB97M-V's).", "of_which_eV": {"zero-point": -0.18, "spin–orbit": 0.0}}, "the_ion's_relaxation_from_the_neutral's_structure_in_ωB97M-V_eV": -1.39, "the_orbital_that_is_emptied_in_ωB97M-V": {"percent_on": {"Mn 3d": 66, "O 2p": 14, "C 2p": 12}, "rms_radius_Å": 1.5, "without_that_electron_it_is_a": "doublet"}}, "attachment": {"vertical_electron_affinity": {"eV": {"ωB97M-V": 1.05, "PBE0-D3(BJ)": 1.31, "r²SCAN-D4": 1.4, "B2GP-PLYP-D3(BJ)": 0.49, "CCSD(T)": 1.26}, "agreement": "They agree on its sign, and span 0.91 eV (87% of ωB97M-V's).", "of_which_eV": {"spin–orbit": 0.0}}, "adiabatic_electron_affinity": {"eV": {"ωB97M-V": 1.42, "PBE0-D3(BJ)": 1.7, "r²SCAN-D4": 1.84, "B2GP-PLYP-D3(BJ)": 0.66, "CCSD(T)": 1.63}, "agreement": "They agree on its sign, and span 1.18 eV (83% of ωB97M-V's).", "of_which_eV": {"zero-point": 0.05, "spin–orbit": 0.0}}, "anion's_vertical_detachment_energy": {"eV": {"ωB97M-V": 1.79, "PBE0-D3(BJ)": 2.05, "r²SCAN-D4": 2.12, "B2GP-PLYP-D3(BJ)": 0.98, "CCSD(T)": 1.94}, "agreement": "They agree on its sign, and span 1.14 eV (64% of ωB97M-V's).", "of_which_eV": {"spin–orbit": 0.0}}, "the_ion's_relaxation_from_the_neutral's_structure_in_ωB97M-V_eV": -0.32, "the_extra_electron's_orbital_in_the_relaxed_anion_in_ωB97M-V": {"percent_on": {"Mn 3d": 63, "C 2p": 16, "C 2s": 8, "O 2p": 7, "beyond the free atoms' filled and partly filled shells": 5}, "rms_radius_Å": 1.5, "without_that_electron_it_is_a": "singlet"}}, "breaking": {"a_threshold_is": "The least energy that an electron has to bring, for two parts at rest in their lowest forms. An ion can appear later than that, since no barrier or rate of breaking is calculated, and attachment happens only at the molecule's resonances, which aren't calculated either. A negative threshold means that the step gives out energy. To break a bond into neutrals or an ion pair, an electron usually has to excite the molecule first, which can take several eV more than the energy given. Only the breaks that are listed were calculated, and another, such as one within a ligand or the loss of H2 or HX, may need less.", "breaks": [{"parts": [{"species": "Mn(CO)3", "name": "tricarbonylmanganese", "spins": {"Mn(CO)3": "quartet", "Mn(CO)3⁺": "quintet", "Mn(CO)3⁻": "triplet"}, "in_ωB97M-V_eV": {"adiabatic ionisation energy": 6.24, "adiabatic electron affinity": 1.1}}, {"species": "NH2", "name": "amino radical", "spins": {"NH2": "doublet", "NH2⁺": "triplet", "NH2⁻": "singlet"}, "in_ωB97M-V_eV": {"adiabatic ionisation energy": 11.11, "adiabatic electron affinity": 0.67}}], "thresholds": [{"bond dissociation energy at 0 K": "Mn(NH2)(CO)3 → Mn(CO)3 + NH2", "eV": {"ωB97M-V": 3.29, "PBE0-D3(BJ)": 3.04, "r²SCAN-D4": 3.43, "B2GP-PLYP-D3(BJ)": 4.28, "CCSD(T)": 3.83}, "agreement": "They agree on its sign, and span 1.24 eV (38% of ωB97M-V's).", "of_which_eV": {"zero-point": -0.26, "spin–orbit": 0.0}}, {"dissociative ionisation": "e⁻ + Mn(NH2)(CO)3 → Mn(CO)3⁺ + NH2 + 2 e⁻", "eV": {"ωB97M-V": 9.52, "PBE0-D3(BJ)": 9.72, "r²SCAN-D4": 10.73, "B2GP-PLYP-D3(BJ)": 10.74, "CCSD(T)": 10.38}, "agreement": "They agree on its sign, and span 1.22 eV (13% of ωB97M-V's).", "of_which_eV": {"zero-point": -0.29, "spin–orbit": 0.0}, "dissociation_energy_of_Mn(NH2)(CO)3⁺_into_these_in_ωB97M-V_eV": 2.86}, {"dissociative ionisation": "e⁻ + Mn(NH2)(CO)3 → Mn(CO)3 + NH2⁺ + 2 e⁻", "eV": {"ωB97M-V": 14.39, "PBE0-D3(BJ)": 14.13, "r²SCAN-D4": 14.52, "B2GP-PLYP-D3(BJ)": 15.36, "CCSD(T)": 14.95}, "agreement": "They agree on its sign, and span 1.23 eV (9% of ωB97M-V's).", "of_which_eV": {"zero-point": -0.32, "spin–orbit": 0.0}, "dissociation_energy_of_Mn(NH2)(CO)3⁺_into_these_in_ωB97M-V_eV": 7.73}, {"dissociative attachment": "e⁻ + Mn(NH2)(CO)3 → Mn(CO)3⁻ + NH2", "eV": {"ωB97M-V": 2.19, "PBE0-D3(BJ)": 1.69, "r²SCAN-D4": 1.76, "B2GP-PLYP-D3(BJ)": 3.64, "CCSD(T)": 2.51}, "agreement": "They agree on its sign, and span 1.95 eV (89% of ωB97M-V's).", "of_which_eV": {"zero-point": -0.26, "spin–orbit": 0.0}, "dissociation_energy_of_Mn(NH2)(CO)3⁻_into_these_in_ωB97M-V_eV": 3.61}, {"dissociative attachment": "e⁻ + Mn(NH2)(CO)3 → Mn(CO)3 + NH2⁻", "eV": {"ωB97M-V": 2.62, "PBE0-D3(BJ)": 2.5, "r²SCAN-D4": 2.9, "B2GP-PLYP-D3(BJ)": 3.63, "CCSD(T)": 3.1}, "agreement": "They agree on its sign, and span 1.13 eV (43% of ωB97M-V's).", "of_which_eV": {"zero-point": -0.27, "spin–orbit": 0.0}, "dissociation_energy_of_Mn(NH2)(CO)3⁻_into_these_in_ωB97M-V_eV": 4.04}, {"ion pair": "e⁻ + Mn(NH2)(CO)3 → Mn(CO)3⁺ + NH2⁻ + e⁻", "eV": {"ωB97M-V": 8.85, "PBE0-D3(BJ)": 9.18, "r²SCAN-D4": 10.2, "B2GP-PLYP-D3(BJ)": 10.1, "CCSD(T)": 9.66}, "agreement": "They agree on its sign, and span 1.35 eV (15% of ωB97M-V's).", "of_which_eV": {"zero-point": -0.3, "spin–orbit": 0.0}}]}, {"parts": [{"species": "Mn(NH2)(CO)2", "name": "amidodicarbonylmanganese", "spins": {"Mn(NH2)(CO)2": "quintet", "Mn(NH2)(CO)2⁺": "sextet", "Mn(NH2)(CO)2⁻": "quartet"}, "in_ωB97M-V_eV": {"adiabatic ionisation energy": 6.4, "adiabatic electron affinity": 1.12}}, {"species": "CO", "name": "carbon monoxide", "spins": {"CO": "singlet", "CO⁺": "doublet"}, "in_ωB97M-V_eV": {"adiabatic ionisation energy": 14.21}, "notes": ["No form of CO⁻ was found that holds its electron and lies less than 1 eV above CO, in ωB97X-D3(BJ) and without zero-point energy."]}], "thresholds": [{"bond dissociation energy at 0 K": "Mn(NH2)(CO)3 → Mn(NH2)(CO)2 + CO", "eV": {"ωB97M-V": 0.83, "PBE0-D3(BJ)": 1.03, "r²SCAN-D4": 1.88, "B2GP-PLYP-D3(BJ)": 2.26, "CCSD(T)": 1.57}, "agreement": "They agree on its sign, and span 1.43 eV (172% of ωB97M-V's).", "of_which_eV": {"zero-point": -0.2, "spin–orbit": 0.0}}, {"dissociative ionisation": "e⁻ + Mn(NH2)(CO)3 → Mn(NH2)(CO)2⁺ + CO + 2 e⁻", "eV": {"ωB97M-V": 7.22, "PBE0-D3(BJ)": 7.7, "r²SCAN-D4": 8.9, "B2GP-PLYP-D3(BJ)": 8.44, "CCSD(T)": 7.85}, "agreement": "They agree on its sign, and span 1.68 eV (23% of ωB97M-V's).", "of_which_eV": {"zero-point": -0.21, "spin–orbit": 0.0}, "dissociation_energy_of_Mn(NH2)(CO)3⁺_into_these_in_ωB97M-V_eV": 0.56}, {"dissociative ionisation": "e⁻ + Mn(NH2)(CO)3 → Mn(NH2)(CO)2 + CO⁺ + 2 e⁻", "eV": {"ωB97M-V": 15.04, "PBE0-D3(BJ)": 15.0, "r²SCAN-D4": 15.72, "B2GP-PLYP-D3(BJ)": 16.29, "CCSD(T)": 15.57}, "agreement": "They agree on its sign, and span 1.29 eV (9% of ωB97M-V's).", "of_which_eV": {"zero-point": -0.2, "spin–orbit": 0.0}, "dissociation_energy_of_Mn(NH2)(CO)3⁺_into_these_in_ωB97M-V_eV": 8.38}, {"dissociative attachment": "e⁻ + Mn(NH2)(CO)3 → Mn(NH2)(CO)2⁻ + CO", "eV": {"ωB97M-V": -0.29, "PBE0-D3(BJ)": -0.23, "r²SCAN-D4": 0.41, "B2GP-PLYP-D3(BJ)": 1.17, "CCSD(T)": 0.3}, "agreement": "They disagree on its sign, and span 1.46 eV (503% of ωB97M-V's).", "of_which_eV": {"zero-point": -0.22, "spin–orbit": 0.0}, "dissociation_energy_of_Mn(NH2)(CO)3⁻_into_these_in_ωB97M-V_eV": 1.13}, {"ion pair": "e⁻ + Mn(NH2)(CO)3 → Mn(NH2)(CO)2⁻ + CO⁺ + e⁻", "eV": {"ωB97M-V": 13.92, "PBE0-D3(BJ)": 13.75, "r²SCAN-D4": 14.24, "B2GP-PLYP-D3(BJ)": 15.19, "CCSD(T)": 14.3}, "agreement": "They agree on its sign, and span 1.44 eV (10% of ωB97M-V's).", "of_which_eV": {"zero-point": -0.21, "spin–orbit": 0.0}}]}], "notes": ["In ωB97M-V the lowest dissociative ionisation here is e⁻ + Mn(NH2)(CO)3 → Mn(NH2)(CO)2⁺ + CO + 2 e⁻, at 7.22 eV. It's the lowest in the other methods too.", "In ωB97M-V the lowest dissociative attachment here is e⁻ + Mn(NH2)(CO)3 → Mn(NH2)(CO)2⁻ + CO, at -0.29 eV. It's the lowest in the other methods too."]}, "structures": [{"species": "Mn(NH2)(CO)3", "spin": "singlet", "spins_relaxed": ["singlet", "triplet"], "electronic_energies_of_other_low_spins_over_this_one_eV": {"triplet": {"ωB97M-V": 0.39, "PBE0-D3(BJ)": 0.35, "r²SCAN-D4": 0.67, "B2GP-PLYP-D3(BJ)": 1.36}}, "in_ωB97X-D3(BJ)": {"parts": [{"part": "Mn", "count": 1, "Hirshfeld_charge_e": 0.16}, {"part": "NH2", "count": 1, "distances_Å": {"Mn–N": 1.812}, "Hirshfeld_charge_e": -0.1}, {"part": "CO", "count": 2, "distances_Å": {"Mn–C": 1.817}, "Hirshfeld_charge_e": -0.03}, {"part": "CO", "count": 1, "distances_Å": {"Mn–C": 1.786}, "Hirshfeld_charge_e": 0.0}], "angles_degrees": {"C–Mn–C": [91, 92], "C–Mn–N": [100, 133]}, "zero_point_energy_eV": 1.401, "atoms_Å": "Mn 0.000 0.000 0.000; N 0.577 -1.420 -0.966; H 0.739 -2.385 -0.717; H 0.802 -1.308 -1.952; C -1.610 0.829 0.153; O -2.648 1.296 0.238; C 0.851 1.405 0.779; O 1.435 2.250 1.275; C -0.220 -0.786 1.589; O -0.352 -1.306 2.595"}}, {"species": "Mn(NH2)(CO)3⁺", "spin": "sextet", "⟨S²⟩_in_ωB97M-V": 8.76, "spins_relaxed": ["doublet", "quartet", "sextet"], "electronic_energies_of_other_low_spins_over_this_one_eV": {"quartet": {"ωB97M-V": 0.44, "PBE0-D3(BJ)": 0.26, "r²SCAN-D4": -0.14, "B2GP-PLYP-D3(BJ)": 0.51}}, "starts_relaxed": {"by the learned potential": 52, "by DFT": 5}, "in_ωB97X-D3(BJ)": {"parts": [{"part": "Mn", "count": 1, "Hirshfeld_charge_e": 0.44, "Hirshfeld_spin": 4.46}, {"part": "NH2", "count": 1, "distances_Å": {"Mn–N": 1.869}, "Hirshfeld_charge_e": -0.14, "Hirshfeld_spin": 0.27}, {"part": "CO", "count": 1, "distances_Å": {"Mn–C": 2.307}, "Hirshfeld_charge_e": 0.24, "Hirshfeld_spin": 0.09}, {"part": "CO", "count": 1, "distances_Å": {"Mn–C": 2.326}, "Hirshfeld_charge_e": 0.22, "Hirshfeld_spin": 0.08}, {"part": "CO", "count": 1, "distances_Å": {"Mn–C": 2.294}, "Hirshfeld_charge_e": 0.24, "Hirshfeld_spin": 0.09}], "angles_degrees": {"C–Mn–C": [104], "C–Mn–N": [109, 115, 119]}, "zero_point_energy_eV": 1.224, "atoms_Å": "Mn 0.000 0.000 0.000; N 0.695 -1.288 -1.162; H 1.092 -2.180 -0.898; H 0.716 -1.226 -2.171; C -1.919 1.047 -0.738; O -2.861 1.468 -1.162; C 1.542 1.730 0.204; O 2.386 2.460 0.211; C -0.467 -0.584 2.169; O -0.688 -0.936 3.204"}}, {"species": "Mn(NH2)(CO)3⁻", "spin": "doublet", "⟨S²⟩_in_ωB97M-V": 0.77, "spins_relaxed": ["doublet", "quartet"], "starts_relaxed": {"by the learned potential": 48, "by DFT": 5}, "in_ωB97X-D3(BJ)": {"parts": [{"part": "Mn", "count": 1, "Hirshfeld_charge_e": -0.04, "Hirshfeld_spin": 0.89}, {"part": "NH2", "count": 1, "distances_Å": {"Mn–N": 1.882}, "Hirshfeld_charge_e": -0.26, "Hirshfeld_spin": 0.03}, {"part": "CO", "count": 1, "distances_Å": {"Mn–C": 1.777}, "Hirshfeld_charge_e": -0.24, "Hirshfeld_spin": -0.02}, {"part": "CO", "count": 2, "distances_Å": {"Mn–C": 1.788}, "Hirshfeld_charge_e": -0.23, "Hirshfeld_spin": 0.05}], "angles_degrees": {"C–Mn–C": [90, 99], "C–Mn–N": [114, 140]}, "zero_point_energy_eV": 1.346, "atoms_Å": "Mn 0.000 0.000 0.000; N 0.842 -1.170 -1.210; H 0.829 -2.180 -1.154; H 1.538 -0.904 -1.894; C -1.498 0.938 0.181; O -2.487 1.546 0.277; C 0.960 1.452 0.410; O 1.575 2.373 0.767; C -0.219 -0.673 1.642; O -0.316 -1.035 2.744"}}], "notes_on_the_results": {"doubts": ["ωB97M-V is 0.85 eV from CCSD(T) for e⁻ + Mn(NH2)(CO)3 → Mn(CO)3⁺ + NH2 + 2 e⁻ (and over 0.35 eV for the adiabatic ionisation energy and 9 more thresholds), so the main value is unsure.", "CCSD(T) is unsure, since its triples move it by 1.74 eV for e⁻ + Mn(NH2)(CO)3 → Mn(NH2)(CO)2⁺ + CO + 2 e⁻ (and over 0.6 eV for the adiabatic ionisation energy and 9 more thresholds).", "The double hybrid lies 1.45 eV outside the other functionals' range for e⁻ + Mn(NH2)(CO)3 → Mn(CO)3⁻ + NH2 (and over 0.6 eV for the adiabatic electron affinity, the anion's vertical detachment energy and 5 more thresholds). Either side may be wrong, as where one determinant describes a species badly.", "The methods disagree on the spin of Mn(NH2)(CO)3⁺: the quartet is lower in r²SCAN-D4, by up to 0.14 eV. The relaxed Mn(NH2)(CO)3⁺ is taken as the sextet in every method.", "In the reference determinant of CCSD(T), Mn(NH2)(CO)3⁻ is a mixture of spins (⟨S²⟩ is 1.10, against 0.75 for a pure doublet), which makes CCSD(T) and B2GP-PLYP-D3(BJ) less sure.", "In the reference determinant of CCSD(T), Mn(CO)3 is a mixture of spins (⟨S²⟩ is 4.18, against 3.75 for a pure quartet), which makes CCSD(T) and B2GP-PLYP-D3(BJ) less sure.", "The quintet of Mn(CO)3⁻ lies too close to its triplet to be sure of its spin.", "The methods disagree on the spin of Mn(CO)3⁻: the singlet is lower in B2GP-PLYP-D3(BJ), by up to 0.24 eV. The relaxed Mn(CO)3⁻ is taken as the triplet in every method.", "In ωB97M-V, Mn(CO)3⁻ is a mixture of spins (⟨S²⟩ is 2.85, against 2.00 for a pure triplet), and no energy is corrected for that.", "The methods disagree on the spin of Mn(NH2)(CO)2: the triplet is lower in r²SCAN-D4, by up to 0.15 eV. The relaxed Mn(NH2)(CO)2 is taken as the quintet in every method.", "In the reference determinant of B2GP-PLYP-D3(BJ), Mn(NH2)(CO)2 is a mixture of spins (⟨S²⟩ is 6.60, against 6.00 for a pure quintet), which makes B2GP-PLYP-D3(BJ) less sure.", "The methods disagree on the spin of Mn(NH2)(CO)2⁻: the doublet is lower in r²SCAN-D4 and B2GP-PLYP-D3(BJ), by up to 0.23 eV. The relaxed Mn(NH2)(CO)2⁻ is taken as the quartet in every method.", "In ωB97M-V, Mn(NH2)(CO)2⁻ is a mixture of spins (⟨S²⟩ is 4.47, against 3.75 for a pure quartet), and no energy is corrected for that.", "In the reference determinant of CCSD(T), Mn(NH2)(CO)3⁻ at the neutral's structure is a mixture of spins (⟨S²⟩ is 0.93, against 0.75 for a pure doublet), which makes CCSD(T) and B2GP-PLYP-D3(BJ) less sure."]}, "run_times": ["ωB97X-D3(BJ) relaxations of a neutral species, with its vibrations, and its single points in four functionals and with spin–orbit coupling, and its ions at that structure, its Hartree–Fock orbitals and its dipole in small fields, in PySCF, 2 runs (7 to 10 atoms): 1,065 to 1,508 s each on 8 vCPUs (AMD EPYC).", "CCSD(T) in a quadruple-zeta basis, in PySCF, 6 runs (10 atoms): 714 to 6,680 s each on 32 vCPUs (AMD EPYC, Intel Xeon).", "search over the ions' shapes, conformers and spins, with the learned potential OrbMol-v2, 4 runs (3 to 10 atoms): 16 to 69 s each on 4 vCPUs (AMD EPYC).", "ωB97X-D3(BJ) relaxations of a cation, with its vibrations, and its single points in four functionals and with spin–orbit coupling, in PySCF, 2 runs (7 to 10 atoms): 1,126 to 1,571 s each on 8 vCPUs (AMD EPYC).", "ωB97X-D3(BJ) relaxations of an anion, with its vibrations, and its single points in four functionals and with spin–orbit coupling, in PySCF, 2 runs (7 to 10 atoms): 2,349 to 2,901 s each on 8 vCPUs (AMD EPYC).", "CCSD(T) in a quadruple-zeta basis, in PySCF, 12 runs (7 to 8 atoms): 1,319 to 3,728 s each on 16 vCPUs (AMD EPYC, Intel Xeon).", "ωB97X-D3(BJ) relaxations of a neutral species, with its vibrations, and its single points in four functionals and with spin–orbit coupling, and its ions at that structure, its Hartree–Fock orbitals and its dipole in small fields, in PySCF, 3 runs (2 to 8 atoms): 21 to 3,092 s each on 4 vCPUs (AMD EPYC).", "CCSD(T) in a quadruple-zeta basis, in PySCF, 5 runs (2 to 3 atoms): 7 to 11 s each on 4 vCPUs (AMD EPYC).", "ωB97X-D3(BJ) relaxations of a cation, with its vibrations, and its single points in four functionals and with spin–orbit coupling, in PySCF, 3 runs (2 to 8 atoms): 22 to 1,379 s each on 4 vCPUs (AMD EPYC).", "ωB97X-D3(BJ) relaxations of an anion, with its vibrations, and its single points in four functionals and with spin–orbit coupling, in PySCF, 2 runs (3 to 8 atoms): 26 to 3,560 s each on 4 vCPUs (AMD EPYC).", "search over shapes, conformers and spins, with the learned potential OrbMol-v2 (8 atoms): 64 s on 4 vCPUs (AMD EPYC).", "ωB97X-D3(BJ) relaxations of an anion, in PySCF (2 atoms): 14 s on 4 vCPUs (AMD EPYC)."]}